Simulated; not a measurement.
{"property": "binding energies and charge levels of a defect pair", "host": "cubic BN", "formula": "BN", "space_group": "F-43m", "defect": "C on a site of B next to C on a site of N", "symbol": "C_B–C_N", "method": "The defects' values and the gaps are calculated by DFT, and not measured. The main ones are the hybrid HSE06's, with PBE0's and r²SCAN's beside them where those were obtained. The program is the DFT code, a plane-wave PAW code, at 420 eV, with one mean-value k-point in each supercell. In every functional the cell is held at r²SCAN's lattice, and the host's sites and the distances between them are r²SCAN's. At each charge r²SCAN relaxed many starts in the small cell (sites, bonds made or broken, spins and random moves), and the best of those in the main cell. HSE06 then relaxed the best few at the charges that might be stable, with further starts where a carrier might settle on one atom. PBE0, whose gap is wider, relaxed HSE06's lowest states again. Charged cells have Kumagai and Oba's correction (Phys. Rev. B 89, 195205), by our own code, with the static permittivity. Band edges are the perfect crystal's in the same functional, a hybrid's from a coarse mesh plus r²SCAN's change to a fine one, and they aren't shifted to the measured gap. As a check of the size, r²SCAN's lowest structures were relaxed again in the large cell. There is no spin–orbit coupling, dispersion term or vibrational energy. Each run's spin is collinear and fixed. Open shells with no net spin were tried only on dangling bonds in a covalent crystal, or where some moments had turned over by themselves. Holes on separate anions were mostly tried only with parallel spins, so their net spin is undecided.", "known_error": "Against 60 measured levels of pairs, most of them in Si and none a deep one in an oxide, this method's HSE06 missed by 0.09 eV on average and by at most 0.42, so close levels or spins may be in the wrong order, and 14 of the 60 came out metastable or at or beyond a band's edge. Against 18 measured binding energies HSE06 missed by 0.21 eV on average and by at most 0.74, nearly always binding too strongly. Other functionals' values weren't checked against measurements. Levels in wide-gap oxides and nitrides are probably less sure, since they move with the share of exact exchange. The large cell moved about 95% of r²SCAN's levels and bindings by 0.09 eV or less, though it tends to move a layered host's further. Searching 61 defects again, with three times the random moves, found a lower state in HSE06 for 5 of them, by 0.2 to 0.5 eV, and at 7 of 183 stable charges.", "definitions": "The two parts are nearest neighbours of their kinds of site, and an interstitial lies beside its partner or on an atom beside it. A binding energy is the separate parts' energy less the pair's, so it's positive where they attract. At a fixed charge the parts share it in the cheapest way that their counted states allow, which may leave a hole (h⁺) or an electron (e⁻) to the crystal. At a given Fermi level each has its own stable charge, and electrons come and go at that level. A neutral defect is the lowest of its neutral state and its charged ones with their carriers given to the crystal, at the band's edge or self-trapped. Each charge has the lowest sites, shape and spin that were found for it, so a level may join states on unlike sites. Levels are thermodynamic. Stable charges, structures and unlabelled values are HSE06's. A level at or just beyond an edge is of a localised state, and may lie inside the real gap, above all where HSE06's is too narrow. Another functional's values are for the same charges, from its own valence band, and may lie outside its own gap. They're left out where no such state was obtained in it, or its lowest isn't counted. A state isn't counted if a carrier has over 30% of its weight spread on the far half of the atoms, so shallow, hydrogen-like levels are missing, and such a donor or acceptor shows as charged across the gap. Nor is one in which the host breaks down at an extreme charge, by joining its anions with more holes than the parts bring or by further atoms leaving their sites, though most that have a milder charge's shape do count, as do most pairs with v_O at +2. Such states weren't searched in full. A state's energy is its cell's less the perfect cell's, with its electrons exchanged at the valence band's top and no reservoir for its atoms. Its nearest atoms are in Å from its middle. An atom's moment is the spin in its share of the cell, which can be a neighbour's dangling bond's. A small v is a vacancy.", "notes_with_values_in_HSE06_unless_they_name_another_method": [], "band_gap_eV": {"HSE06": 5.79, "PBE0": 6.56, "r2SCAN": 5.0}, "binding_energies": {"at_fixed_charge": [{"reaction": "C_B(+1) + C_N(0) → C_B–C_N(+1)", "binding_eV": {"HSE06": 1.16, "PBE0": 1.15, "r2SCAN": 1.31, "r2SCAN_in_the_large_cell": 1.34}}, {"reaction": "C_B(+1) + C_N(-1) → C_B–C_N(0)", "binding_eV": {"HSE06": 2.07, "PBE0": 2.07, "r2SCAN": 2.05, "r2SCAN_in_the_large_cell": 2.05}}], "by_fermi_level_in_HSE06": [{"fermi_level": "the valence band's top", "reaction": "C_B(+1) + C_N(+1) + e⁻ → C_B–C_N(+1)", "binding_eV": {"HSE06": 0.85}}, {"fermi_level": "mid-gap", "reaction": "C_B(+1) + C_N(-1) → C_B–C_N(0)", "binding_eV": {"HSE06": 2.07}}, {"fermi_level": "the conduction band's bottom", "reaction": "C_B(-1) + C_N(-1) → C_B–C_N(0) + 2 e⁻", "binding_eV": {"HSE06": 0.77}}], "between_neutral_defects_in_HSE06": {"binding_eV": {"HSE06": 6.34}, "with_their_carriers_in_the_crystal": []}, "further_apart_in_r2SCAN": {"charge": 0, "about": "Some pairings beyond nearest neighbours, on the nearest pair's kinds of site, each relaxed once at its spin, with no search. A negative energy means that it's bound more strongly.", "pairings": [{"sites_apart_Å": 2.99, "energy_above_the_nearest_pair_eV": {"r2SCAN": 1.4}}]}}, "stable_charges_in_HSE06": [1, 0], "charge_transition_levels": [{"transition": "(+1/0)", "above_valence_band_eV": {"HSE06": 0.1, "PBE0": 0.45, "r2SCAN": -0.15, "r2SCAN_in_the_large_cell": -0.13}, "below_conduction_band_in_HSE06_eV": 5.7}], "levels_at_or_just_beyond_an_edge_in_HSE06": [{"transition": "(0/-2)", "above_valence_band_eV": {"HSE06": 5.92, "PBE0": 6.3, "r2SCAN": 5.29, "r2SCAN_in_the_large_cell": 5.3}, "below_conduction_band_in_HSE06_eV": -0.13, "below_conduction_band_in_PBE0_eV": 0.25}], "parts_alone": {"C_B": {"stable_charges_in_HSE06": [1, -1], "charge_transition_levels": [{"transition": "(+1/-1)", "above_valence_band_eV": {"HSE06": 5.15, "PBE0": 5.53, "r2SCAN": 4.53, "r2SCAN_in_the_large_cell": 4.52}, "below_conduction_band_in_HSE06_eV": 0.65}], "levels_of_metastable_charges_between": [{"transition": "(+1/0)", "above_valence_band_eV": {"HSE06": 5.28, "PBE0": 5.66, "r2SCAN": 4.53, "r2SCAN_in_the_large_cell": 4.54}, "below_conduction_band_in_HSE06_eV": 0.52}, {"transition": "(0/-1)", "above_valence_band_eV": {"HSE06": 5.02, "PBE0": 5.39, "r2SCAN": 4.52, "r2SCAN_in_the_large_cell": 4.51}, "below_conduction_band_in_HSE06_eV": 0.77}]}, "C_N": {"stable_charges_in_HSE06": [1, 0, -1], "charge_transition_levels": [{"transition": "(+1/0)", "above_valence_band_eV": {"HSE06": 0.31, "PBE0": 0.67, "r2SCAN": -0.09, "r2SCAN_in_the_large_cell": -0.11}, "below_conduction_band_in_HSE06_eV": 5.48}, {"transition": "(0/-1)", "above_valence_band_eV": {"HSE06": 1.0, "PBE0": 1.36, "r2SCAN": 0.59, "r2SCAN_in_the_large_cell": 0.58}, "below_conduction_band_in_HSE06_eV": 4.79}]}}, "states": [{"method": "HSE06", "charge": 2, "stable_for_fermi_levels_eV": null, "net_spin_μB": 0, "structure": "One C lies on a 4-fold site of N, with 1 C at 1.49 Å and 3 B at 1.58 to 2.06 Å. One C lies on a 4-fold site of B, with 1 C at 1.49 Å and 3 N at 1.50 to 1.53 Å. Those two atoms are 1.49 Å apart.", "energy_eV": {"HSE06": 43.981}, "of_which_Kumagai_Oba_correction_eV": 0.935}, {"method": "HSE06", "charge": 1, "stable_for_fermi_levels_eV": [0.0, 0.1], "net_spin_μB": 1, "structure": "One C lies on a 4-fold site of N, with 1 C at 1.50 Å and 3 B at 1.59 to 1.75 Å. One C lies on a 4-fold site of B, with 1 C at 1.50 Å and 3 N at 1.51 to 1.52 Å. Those two atoms are 1.50 Å apart. Its largest moments, in μB, are 0.36 on C and 0.12 on B.", "energy_eV": {"HSE06": 43.412}, "of_which_Kumagai_Oba_correction_eV": 0.236, "nearest_atoms": ["C -0.42 0.46 -0.42", "C 0.42 -0.46 0.42", "N 1.29 -1.33 -0.45", "N -0.46 -1.33 1.29", "N 1.29 0.42 1.30", "B 0.43 1.36 -1.43", "B -1.44 1.35 0.43", "B -1.47 -0.49 -1.45"], "next_state_found": {"method": "HSE06", "higher_by_eV": {"HSE06": 0.06}, "net_spin_μB": 1, "structure": "One C lies on a 4-fold site of N, with 1 C at 1.50 Å and 3 B at 1.60 to 1.77 Å. One C lies on a 4-fold site of B, with 1 C at 1.50 Å and 3 N at 1.51 to 1.52 Å. Those two atoms are 1.50 Å apart. Its largest moments, in μB, are 0.40 on C and 0.13 on B."}}, {"method": "HSE06", "charge": 0, "stable_for_fermi_levels_eV": [0.1, 5.79], "net_spin_μB": 0, "structure": "One C lies on a 4-fold site of N, with 1 C at 1.50 Å and 3 B at 1.58 Å. One C lies on a 4-fold site of B, with 1 C at 1.50 Å and 3 N at 1.52 Å. Those two atoms are 1.50 Å apart.", "energy_eV": {"HSE06": 43.511}, "of_which_Kumagai_Oba_correction_eV": 0, "nearest_atoms": ["C 0.43 -0.43 -0.43", "C -0.43 0.43 0.43", "N -1.32 1.32 -0.43", "N -1.32 -0.43 1.32", "N 0.43 1.32 1.32", "B 1.36 -1.36 0.45", "B -0.45 -1.36 -1.36", "B 1.36 0.45 -1.36"]}, {"method": "HSE06", "charge": -1, "stable_for_fermi_levels_eV": null, "net_spin_μB": 1, "structure": "One C lies on a 4-fold site of N, with 1 C at 1.46 Å and 3 B at 1.56 to 1.58 Å. One C lies 0.33 Å from a 4-fold site of B, with 1 C at 1.46 Å and 2 N at 1.46 to 1.47 Å. Those two atoms are 1.46 Å apart. Its largest moments, in μB, are 0.56 on C and 0.15 on N.", "energy_eV": {"HSE06": 49.703}, "of_which_Kumagai_Oba_correction_eV": 0.257}, {"method": "HSE06", "charge": -2, "stable_for_fermi_levels_eV": null, "net_spin_μB": 0, "structure": "One C lies on a 4-fold site of N, with 1 C at 1.49 Å and 3 B at 1.56 to 1.57 Å. One C lies 0.65 Å from a 4-fold site of B, with 1 C at 1.49 Å, 2 N at 1.49 to 1.50 Å and 1 B at 1.58 Å. Those two atoms are 1.49 Å apart. Of the host's other atoms, these have drawn apart: N–B from 1.56 to 2.19 Å.", "energy_eV": {"HSE06": 55.357}, "of_which_Kumagai_Oba_correction_eV": 0.958}], "search": {"charges_tried": [-4, -3, -2, -1, 0, 1, 2, 3, 4], "r2SCAN_relaxations_in_the_small_cell": 420, "r2SCAN_relaxations_in_the_main_cell": 34, "HSE06_relaxations": 10}, "host_crystal": {"lattice": "relaxed in r²SCAN", "primitive_cell_Å": ["1.8048 -1.8048 0.0000", "-1.8048 0.0000 -1.8048", "1.8048 1.8048 0.0000"], "atoms_Å": ["B 0.0000 0.0000 0.0000", "N 0.9024 -0.9024 -0.9024"], "static_permittivity_in_r2SCAN_xx_yy_zz": [6.9, 6.9, 6.9], "supercells": {"small": {"atoms": 96, "nearest_image_Å": 8.8}, "main": {"atoms": 216, "nearest_image_Å": 10.8, "matrix": [[-3, 0, 3], [-3, 0, -3], [-3, -6, -3]], "k_point": [0.23, -0.23, -0.25]}, "large": {"atoms": 512, "nearest_image_Å": 14.4}}}, "run_times": ["search of many r²SCAN relaxations, four at a time, in the small cell, 13 runs (96 atoms): 345 to 655 s each on 16 vCPUs (AMD EPYC).", "r²SCAN relaxation, in the main cell, 36 runs: 24 to 155 s each on 8 vCPUs (AMD EPYC, Intel Xeon).", "HSE06 band edges, in the primitive cell (2 atoms): 5 s on 32 vCPUs (AMD EPYC).", "r²SCAN band edges, in the primitive cell, 2 runs (2 atoms): 6 to 28 s each on 32 vCPUs (AMD EPYC).", "HSE06 relaxation, in the main cell, 11 runs: 4 to 15 s each on one H100.", "r²SCAN relaxation, in the large cell, 4 runs: 4 to 9 s each on one H100.", "PBE0 relaxation, in the main cell, 4 runs: 4 to 9 s each on one H100.", "PBE0 band edges, in the primitive cell (2 atoms): 5 s on 32 vCPUs (AMD EPYC)."]}